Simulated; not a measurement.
{"formula": "AuIrS2", "space_group": "R-3m", "property": "effective masses", "method": {"name": "r²SCAN without spin–orbit coupling or phonons, as the bare bands' conductivity masses, averaged over each edge's carriers at 300 K", "program": "The DFT code and BoltzTraP2 26.3.1", "known_error": "In our tests against HSE06 with spin–orbit coupling, r²SCAN's mean masses were 8% off for the electrons of 12 semiconductors and 13% off for the holes of nine, which were mostly too light."}, "notes": ["A carrier's mass is the harmonic mean over directions.", "The distance to the next band is the least at one k-point, among the states within 0.1 eV of the edge.", "Coordinates of k are in the reciprocal axes of the conventional cell.", "The remaining notes are on the crystal's structure and ground state.", "The gap in r²SCAN is typically 20 to 30% too narrow, by our tests."], "structure": {"cell": {"a": 3.582, "c": 20.759}, "sites": [["Au", "3a", 0, 0, 0], ["Ir", "3b", 0, 0, 0.5], ["S", "6c", 0, 0, 0.1109]], "relaxed_in": "r²SCAN", "starting_structure": "a calculated one from the Open Quantum Materials Database"}, "values": {"electron_mass_mₑ": 0.4, "electron_masses_by_direction_mₑ": {"in the ab plane": 0.46, "along c": 0.32}, "electron_density_of_states_mass_mₑ": 1.4, "effective_density_of_conduction_states_at_300_K_per_cm3": 4.2e+19, "conduction_bottom_at": "near k = (0, 0.31, 0.86)", "distance_to_the_next_conduction_band_eV": 1.95, "hole_mass_mₑ": 0.71, "hole_masses_by_direction_mₑ": {"in the ab plane": 0.96, "along c": 0.47}, "hole_density_of_states_mass_mₑ": 2.8, "effective_density_of_valence_states_at_300_K_per_cm3": 1.2e+20, "valence_top_at": "near k = (0, 0.17, 1.32)", "distance_to_the_next_valence_band_eV": 0.19}, "ground_state": {"method": "r²SCAN", "program": "dft", "energy_above_hull_meV_per_atom": 0, "magnetic_order": "none"}, "run_times": {"this_property": ["r²SCAN single point with band energies, 7 runs (4 atoms, 196 k-points): from 3 s (bands at 2 k-points) to 9 s (bands at 269 k-points) on 4 vCPUs, summing to 40 s.", "BoltzTraP2, band interpolation and Boltzmann transport (4 atoms, 3 bands, 672 irreducible k-points): 36 s on 4 vCPUs (Intel Xeon).", "Together these used 5.1 vCPU-minutes."]}}